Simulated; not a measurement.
{"material": "TiB₂ on Si(111)", "family": "metallic compounds on silicon and germanium", "design": {"semiconductor": "Si", "face": "(111)", "contact": "TiB2"}, "name": "TiB₂ on Si(111)", "semiconductor": "Si", "semiconductor_face": "(111)", "contact": "TiB2", "contact_structure": "AlB₂ type", "contact_space_group": "P6/mmm", "spin": "none, so any magnetic order is left out", "terminating_element": null, "segregated_element": null, "method": "Periodic cells of alternating semiconductor and contact, each with two interfaces and its own orientation of the contact, which takes the strain. The learned potential PET-MAD chose each cell's endings and arrangement. Our DFT code then relaxed all but the semiconductor's middle in r²SCAN (PAW, 480 eV). A barrier joins r²SCAN's Fermi level to the bulk's HSE06 band edges through the electrostatic potential in that middle, with spin–orbit coupling in the valence edge. It and the interface energy are means of the cell's two interfaces. The interface energy is against the bulk semiconductor and the strained contact, whose strain energy is the learned potential's, at the chemical potentials given, which are in the middle of any range that is left free, and against the pure element for any added atoms. That with no reservoir has each cell at the potentials that favour it least, of those that the two crystals allow. A relaxation has settled once its forces are under 0.12 eV/Å and the next step promises under 0.03 eV, or once they are under 0.35 eV/Å and two steps have gained under 0.03 eV.", "check_against_measurements": {"summary": "This method failed its comparison with measurements on such contacts. Against published barriers of 12 compound contacts on Si and Ge, half of them sputtered nitrides and most with one reading, it was 0.30 eV off (root mean square). The difference between two contacts was 0.36 eV off, which is worse than the 0.26 eV of predicting none, and had the right sign in only 7 of 18 pairs that differ by 0.2 eV or more. Three of the nitrides, including the worst miss, had an amorphous layer at the interface, which the calculation lacks, but it fails without them too. SiGe and interface energies are unchecked. So these values are this method's, and aren't known to be a real contact's.", "properties": {}}, "notes": ["every interface is clean and at 0 K; the search lets the outer 3 to 4 Å of each crystal mix, which for a reactive metal can take up most or all of the contact, as that may be only 11 Å thick", "the search is short and can miss the lowest arrangement, and the barriers have no image lowering or band bending", "the k-mesh is shifted to leave out the zone's centre, so states at a band's very edge aren't sampled; a negative barrier means that the Fermi level lies in the band, and its size is rough", "VASP supplied the band edges' small steps from the k-mesh to the true extrema, and the spin–orbit shift"], "electron_barrier_eV": 0.41, "hole_barrier_eV": 0.71, "hse06_band_gap_eV": 1.12, "interface_energy_J_per_m2": 2.06, "interface_energy_with_no_reservoir_J_per_m2": 3.75, "values_are": "means over the cells", "cells_without_a_result": 0, "barrier_standard_error_eV": 0.07, "barrier_standard_error_is": "from the 0.14 eV by which such a contact's cells usually scatter", "chemical_potentials_against_the_elements_eV": {"Si": 0.0, "Ti": -1.68, "B": -0.84}, "cells": [{"contact_face": "(10-10)", "contact_strains_percent": [5.2, -2.8], "area_angstrom2": 89.7, "formula": "B90Si100Ti56", "electron_barrier_eV": 0.42, "hole_barrier_eV": 0.7, "interface_energy_J_per_m2": 2.04, "k_mesh": [4, 2, 1], "largest_force_eV_per_angstrom": 0.092, "relaxation_settled": true, "thickest_mixed_layer_angstrom": 0.3, "contact_atoms": 146, "contact_atoms_over_3.6_angstrom_from_the_semiconductors": 90, "structure_from_the_learned_potential": {"lattice_angstrom": [[0.0, 6.662, 0.0], [-13.463, -3.331, 0.0], [-0.881, 1.731, 37.001]], "species": ["Ti", "Ti", "Ti", "Ti", "Ti", "Ti", "Ti", "Ti", "Ti", "B", "B", "B", "B", "B", "B", "B", "B", "B", "B", "B", "B", "B", "B", "B", "B", "B", "B", "Ti", "Ti", "Ti", "Ti", "Ti", "Ti", "Ti", "Ti", "Ti", "Si", "Si", "Si", "Si", "Si", "Si", "Si", "Si", "Ti", "Si", "Si", "Si", "Si", "Si", "Si", "Si", "Si", "Si", "Si", "Si", "Si", "Si", "Si", "Si", "Si", "Si", "Si", "Si", "Si", "Si", "Si", "Si", "Si", "Si", "Si", "Si", "Si", "Si", "Si", "Si", "Si", "Si", "Si", "Si", "Si", "Si", "Si", "Si", "Si", "Si", "Si", "Si", "Si", "Si", "Si", "Si", "Si", "Si", "Si", "Si", "Si", "Si", "Si", "Si", "Si", "Si", "Si", "Si", "Si", "Si", "Si", "Si", "Si", "Si", "Si", "Si", "Si", "Si", "Si", "Si", "Si", "Si", "Si", "Si", "Si", "Si", "Si", "Si", "Si", "Si", "Si", "Si", "Si", "Ti", "Si", "Si", "Si", "Si", "Si", "Si", "Si", "Si", "Ti", "Ti", "Ti", "Ti", "Ti", "Ti", "Ti", "Ti", "Ti", "B", "B", "B", "B", "B", "B", "B", "B", "B", "B", "B", "B", "B", "B", "B", "B", "B", "B", "Ti", "Ti", "Ti", "Ti", "Ti", "Ti", "Ti", "Ti", "Ti", "B", "B", "B", "B", "B", "B", "B", "B", "B", "B", "B", "B", "B", "B", "B", "B", "B", "B", "Ti", "Ti", "Ti", "Ti", "Ti", "Ti", "Ti", "Ti", "Ti", "B", "B", "B", "B", "B", "B", "B", "B", "B", "B", "B", "B", "B", "B", "B", "B", "B", "B", "Ti", "Ti", "Ti", "Ti", "Ti", "Ti", "Ti", "Ti", "Ti", "B", "B", "B", "B", "B", "B", "B", "B", "B", "B", "B", "B", "B", "B", "B", "B", "B", "B"], "cartesian_positions_angstrom": [[-4.848, 4.959, -14.59], [-6.351, 0.889, -14.587], [-3.346, 2.369, -14.581], [-7.845, 3.486, -14.577], [-1.853, -0.226, -14.57], [-9.334, -0.584, -14.57], [-0.363, 3.847, -14.561], [-12.329, -2.075, -14.556], [-10.832, 2.007, -14.559], [-5.587, 2.92, -13.72], [-4.112, 0.335, -13.718], [-7.099, -1.148, -13.705], [-11.578, -0.034, -13.69], [-8.587, 1.457, -13.698], [-2.598, 4.405, -13.693], [-1.111, 1.803, -13.685], [-10.083, 4.049, -13.666], [-13.077, 2.544, -13.659], [-6.335, 4.219, -12.858], [-3.361, 5.7, -12.85], [-7.832, 0.156, -12.841], [-1.86, 3.104, -12.82], [-10.83, -1.317, -12.808], [-12.318, 1.25, -12.805], [-9.325, 2.764, -12.81], [-0.369, 0.499, -12.799], [-4.853, 1.626, -12.791], [-7.079, 2.201, -12.086], [-2.634, 1.058, -12.081], [-5.607, -0.422, -12.063], [-4.095, 3.664, -12.059], [-13.11, -0.793, -12.025], [-10.034, 0.726, -12.037], [-8.552, -1.85, -11.971], [-11.579, 3.298, -11.959], [-1.141, 5.113, -11.954], [-10.901, -1.198, -10.626], [-12.242, 1.121, -10.612], [-6.196, 4.063, -10.611], [-3.522, -0.82, -10.607], [-9.25, 2.745, -10.596], [-0.456, 0.534, -10.588], [-7.675, 0.257, -10.56], [-2.001, 2.99, -10.552], [-4.954, 1.584, -10.293], [-11.534, 0.012, -8.344], [-9.588, 3.257, -8.269], [-5.77, 3.384, -8.276], [-0.047, 0.056, -8.266], [-3.813, -0.028, -8.269], [-1.919, 3.316, -8.209], [-7.73, -0.004, -8.212], [-11.531, -2.229, -7.518], [0.003, 4.464, -7.496], [-5.786, 1.104, -7.497], [-7.711, 4.421, -7.463], [-3.848, 4.434, -7.448], [-9.647, 1.081, -7.437], [-1.945, 1.116, -7.42], [-7.693, 4.442, -5.104], [-3.846, 4.442, -5.104], [-5.77, 1.11, -5.104], [0.0, 4.442, -5.104], [-1.923, 1.11, -5.104], [-9.616, 1.11, -5.104], [-11.539, -2.221, -5.104], [-5.77, -1.11, -4.318], [-1.923, 5.552, -4.318], [-3.846, 2.221, -4.318], [-11.539, 2.221, -4.318], [0.0, 2.221, -4.318], [-7.693, 2.221, -4.318], [-9.616, -1.11, -4.318], [-5.77, -1.11, -1.963], [-1.923, 5.552, -1.963], [-3.846, 2.221, -1.963], [-11.539, 2.221, -1.963], [0.0, 2.221, -1.963], [-7.693, 2.221, -1.963], [-9.616, -1.11, -1.963], [-3.846, 0.0, -1.178], [0.0, 6.662, -1.178], [-1.923, 3.331, -1.178], [-9.616, 3.331, -1.178], [-11.539, 0.0, -1.178], [-5.77, 3.331, -1.178], [-7.693, 0.0, -1.178], [-3.846, 0.0, 1.178], [0.0, 6.662, 1.178], [-1.923, 3.331, 1.178], [-9.616, 3.331, 1.178], [-11.539, 0.0, 1.178], [-5.77, 3.331, 1.178], [-7.693, 0.0, 1.178], [-1.923, 1.11, 1.963], [-11.539, -2.221, 1.963], [0.0, 4.442, 1.963], [-7.693, 4.442, 1.963], [-9.616, 1.11, 1.963], [-3.846, 4.442, 1.963], [-5.77, 1.11, 1.963], [-1.923, 1.11, 4.318], [-11.539, -2.221, 4.318], [0.0, 4.442, 4.318], [-7.693, 4.442, 4.318], [-9.616, 1.11, 4.318], [-3.846, 4.442, 4.318], [-5.77, 1.11, 4.318], [0.0, 2.221, 5.104], [-9.616, -1.11, 5.104], [-11.539, 2.221, 5.104], [-5.77, -1.11, 5.104], [-7.693, 2.221, 5.104], [-1.923, 5.552, 5.104], [-3.846, 2.221, 5.104], [-1.904, 5.555, 7.42], [-7.663, 2.254, 7.436], [-13.461, -1.097, 7.447], [-9.594, -1.085, 7.462], [-3.846, 2.204, 7.495], [-11.522, 2.231, 7.499], [-5.776, -1.098, 7.517], [-9.579, 3.34, 8.212], [-1.926, 3.356, 8.208], [-0.033, 0.036, 8.265], [-7.718, 0.078, 8.27], [-3.801, -0.049, 8.27], [-11.538, -0.052, 8.276], [-5.774, 3.324, 8.338], [-12.363, 1.737, 10.288], [-1.844, 3.673, 10.548], [-9.635, 3.064, 10.556], [-3.386, -0.544, 10.584], [-8.062, 0.588, 10.594], [-0.327, 0.817, 10.608], [-11.123, -0.741, 10.61], [-5.071, 2.207, 10.608], [-6.408, 4.522, 10.622], [-2.706, 1.546, 11.946], [-5.732, 0.028, 11.949], [-8.759, -1.486, 11.964], [-4.198, 4.118, 12.019], [-7.277, 2.602, 12.033], [-13.217, -0.335, 12.055], [-11.703, 3.746, 12.057], [-1.212, 5.601, 12.077], [-10.235, 1.124, 12.082], [-12.454, 1.702, 12.784], [-3.475, -0.501, 12.788], [-7.982, 0.564, 12.8], [-4.992, 2.078, 12.794], [-6.479, 4.644, 12.799], [-1.983, 3.556, 12.813], [-9.474, 3.172, 12.831], [-0.481, 0.96, 12.841], [-10.972, -0.891, 12.851], [-4.234, 0.783, 13.649], [-7.228, -0.722, 13.657], [-2.736, 4.855, 13.678], [-1.25, 2.253, 13.685], [-8.723, 1.87, 13.69], [-5.733, 3.361, 13.682], [-10.211, -2.187, 13.697], [-13.198, 2.993, 13.711], [-11.723, 0.407, 13.714], [-4.98, 5.404, 14.546], [-6.478, 1.321, 14.549], [-3.484, 2.813, 14.552], [-7.976, 3.913, 14.561], [-1.994, 0.223, 14.561], [-9.465, -0.158, 14.568], [-0.502, 4.29, 14.574], [-10.957, 2.439, 14.579], [-12.461, -1.632, 14.582], [-7.225, -0.711, 15.432], [-8.717, 1.879, 15.451], [-11.715, 0.405, 15.462], [-1.249, 2.254, 15.45], [-4.234, 0.774, 15.427], [-10.213, -2.189, 15.458], [-13.209, 2.992, 15.46], [-2.742, 4.846, 15.443], [-5.73, 3.362, 15.438], [-7.97, 0.583, 16.313], [-9.467, 3.176, 16.322], [-12.463, 1.698, 16.332], [-1.996, 3.549, 16.317], [-4.981, 2.066, 16.305], [-10.965, -0.893, 16.326], [-0.5, 0.957, 16.323], [-3.49, -0.521, 16.308], [-6.478, 4.658, 16.307], [-10.216, 1.143, 17.187], [-11.713, 3.734, 17.189], [-1.245, 5.584, 17.185], [-4.234, 4.105, 17.174], [-7.223, 2.622, 17.176], [-13.212, -0.338, 17.187], [-2.74, 1.513, 17.176], [-5.728, 0.032, 17.17], [-8.719, -1.449, 17.179], [-7.972, 0.585, 18.057], [-9.47, 3.178, 18.064], [-12.463, 1.697, 18.071], [-1.992, 3.547, 18.062], [-4.981, 2.066, 18.051], [-10.967, -0.893, 18.067], [-0.497, 0.956, 18.066], [-3.487, -0.523, 18.055], [-6.477, 4.658, 18.052], [-8.723, 1.881, 18.93], [-10.22, -2.188, 18.936], [-13.212, 2.992, 18.942], [-2.739, 4.843, 18.931], [-5.73, 3.362, 18.922], [-11.716, 0.401, 18.942], [-1.244, 2.251, 18.937], [-4.234, 0.772, 18.927], [-7.226, -0.71, 18.926], [-10.967, 2.439, 19.814], [-12.462, -1.634, 19.82], [-1.989, 0.216, 19.814], [-4.979, 5.399, 19.804], [-7.975, 3.917, 19.803], [-0.494, 4.287, 19.816], [-3.483, 2.808, 19.806], [-6.478, 1.326, 19.802], [-9.471, -0.153, 19.811], [-8.725, 1.882, 20.672], [-10.222, -2.187, 20.68], [-13.211, 2.992, 20.688], [-2.735, 4.841, 20.676], [-5.729, 3.361, 20.662], [-11.714, 0.401, 20.686], [-1.24, 2.248, 20.685], [-4.23, 0.771, 20.671], [-7.228, -0.711, 20.668], [-9.474, 3.18, 21.542], [-10.967, -0.893, 21.562], [-0.496, 0.954, 21.566], [-3.48, -0.526, 21.544], [-6.477, 4.654, 21.532], [-12.463, 1.696, 21.556], [-1.987, 3.544, 21.55], [-4.983, 2.067, 21.534], [-7.979, 0.585, 21.536]]}, "structure_relaxed_in_r2scan": {"lattice_angstrom": [[0.0, 6.662, 0.0], [-13.463, -3.331, 0.0], [-0.891, 1.73, 36.991]], "species": ["Ti", "Ti", "Ti", "Ti", "Ti", "Ti", "Ti", "Ti", "Ti", "B", "B", "B", "B", "B", "B", "B", "B", "B", "B", "B", "B", "B", "B", "B", "B", "B", "B", "Ti", "Ti", "Ti", "Ti", "Ti", "Ti", "Ti", "Ti", "Ti", "Si", "Si", "Si", "Si", "Si", "Si", "Si", "Si", "Ti", "Si", "Si", "Si", "Si", "Si", "Si", "Si", "Si", "Si", "Si", "Si", "Si", "Si", "Si", "Si", "Si", "Si", "Si", "Si", "Si", "Si", "Si", "Si", "Si", "Si", "Si", "Si", "Si", "Si", "Si", "Si", "Si", "Si", "Si", "Si", "Si", "Si", "Si", "Si", "Si", "Si", "Si", "Si", "Si", "Si", "Si", "Si", "Si", "Si", "Si", "Si", "Si", "Si", "Si", "Si", "Si", "Si", "Si", "Si", "Si", "Si", "Si", "Si", "Si", "Si", "Si", "Si", "Si", "Si", "Si", "Si", "Si", "Si", "Si", "Si", "Si", "Si", "Si", "Si", "Si", "Si", "Si", "Si", "Si", "Ti", "Si", "Si", "Si", "Si", "Si", "Si", "Si", "Si", "Ti", "Ti", "Ti", "Ti", "Ti", "Ti", "Ti", "Ti", "Ti", "B", "B", "B", "B", "B", "B", "B", "B", "B", "B", "B", "B", "B", "B", "B", "B", "B", "B", "Ti", "Ti", "Ti", "Ti", "Ti", "Ti", "Ti", "Ti", "Ti", "B", "B", "B", "B", "B", "B", "B", "B", "B", "B", "B", "B", "B", "B", "B", "B", "B", "B", "Ti", "Ti", "Ti", "Ti", "Ti", "Ti", "Ti", "Ti", "Ti", "B", "B", "B", "B", "B", "B", "B", "B", "B", "B", "B", "B", "B", "B", "B", "B", "B", "B", "Ti", "Ti", "Ti", "Ti", "Ti", "Ti", "Ti", "Ti", "Ti", "B", "B", "B", "B", "B", "B", "B", "B", "B", "B", "B", "B", "B", "B", "B", "B", "B", "B"], "cartesian_positions_angstrom": [[-4.842, 4.962, -14.594], [-6.337, 0.89, -14.592], [-3.344, 2.371, -14.588], [-7.839, 3.491, -14.578], [-1.843, -0.228, -14.573], [-9.322, -0.588, -14.577], [-0.358, 3.852, -14.572], [-12.325, -2.075, -14.572], [-10.822, 2.009, -14.575], [-5.583, 2.921, -13.716], [-4.102, 0.338, -13.715], [-7.092, -1.147, -13.698], [-11.572, -0.033, -13.703], [-8.576, 1.457, -13.704], [-2.59, 4.408, -13.691], [-1.106, 1.808, -13.696], [-10.078, 4.043, -13.675], [-13.066, 2.553, -13.668], [-6.332, 4.218, -12.856], [-3.356, 5.702, -12.849], [-7.822, 0.157, -12.834], [-1.856, 3.108, -12.824], [-10.831, -1.327, -12.827], [-12.309, 1.261, -12.823], [-9.324, 2.761, -12.82], [-0.359, 0.506, -12.809], [-4.844, 1.629, -12.796], [-7.079, 2.211, -12.071], [-2.616, 1.058, -12.073], [-5.584, -0.425, -12.049], [-4.089, 3.673, -12.049], [-13.1, -0.782, -12.063], [-10.026, 0.719, -12.076], [-8.56, -1.848, -11.964], [-11.57, 3.295, -11.95], [-1.116, 5.118, -11.948], [-10.929, -1.152, -10.65], [-12.176, 1.073, -10.62], [-6.171, 4.073, -10.614], [-3.505, -0.809, -10.604], [-9.236, 2.724, -10.601], [-0.454, 0.55, -10.591], [-7.653, 0.272, -10.557], [-1.999, 2.986, -10.544], [-4.917, 1.592, -10.312], [-11.54, 0.027, -8.333], [-9.59, 3.261, -8.288], [-5.785, 3.399, -8.283], [-0.048, 0.057, -8.276], [-3.809, -0.054, -8.274], [-1.914, 3.308, -8.214], [-7.734, -0.001, -8.227], [-11.537, -2.217, -7.523], [-0.001, 4.457, -7.48], [-5.779, 1.097, -7.502], [-7.721, 4.424, -7.457], [-3.85, 4.416, -7.444], [-9.647, 1.089, -7.427], [-1.946, 1.105, -7.414], [-7.693, 4.442, -5.104], [-3.846, 4.442, -5.104], [-5.77, 1.11, -5.104], [0.0, 4.442, -5.104], [-1.923, 1.11, -5.104], [-9.616, 1.11, -5.104], [-11.539, -2.221, -5.104], [-5.77, -1.11, -4.318], [-1.923, 5.552, -4.318], [-3.846, 2.221, -4.318], [-11.539, 2.221, -4.318], [0.0, 2.221, -4.318], [-7.693, 2.221, -4.318], [-9.616, -1.11, -4.318], [-5.77, -1.11, -1.963], [-1.923, 5.552, -1.963], [-3.846, 2.221, -1.963], [-11.539, 2.221, -1.963], [0.0, 2.221, -1.963], [-7.693, 2.221, -1.963], [-9.616, -1.11, -1.963], [-3.846, 0.0, -1.178], [0.0, 6.662, -1.178], [-1.923, 3.331, -1.178], [-9.616, 3.331, -1.178], [-11.539, 0.0, -1.178], [-5.77, 3.331, -1.178], [-7.693, 0.0, -1.178], [-3.846, 0.0, 1.178], [0.0, 6.662, 1.178], [-1.923, 3.331, 1.178], [-9.616, 3.331, 1.178], [-11.539, 0.0, 1.178], [-5.77, 3.331, 1.178], [-7.693, 0.0, 1.178], [-1.923, 1.11, 1.963], [-11.539, -2.221, 1.963], [0.0, 4.442, 1.963], [-7.693, 4.442, 1.963], [-9.616, 1.11, 1.963], [-3.846, 4.442, 1.963], [-5.77, 1.11, 1.963], [-1.923, 1.11, 4.318], [-11.539, -2.221, 4.318], [0.0, 4.442, 4.318], [-7.693, 4.442, 4.318], [-9.616, 1.11, 4.318], [-3.846, 4.442, 4.318], [-5.77, 1.11, 4.318], [0.0, 2.221, 5.104], [-9.616, -1.11, 5.104], [-11.539, 2.221, 5.104], [-5.77, -1.11, 5.104], [-7.693, 2.221, 5.104], [-1.923, 5.552, 5.104], [-3.846, 2.221, 5.104], [-1.9, 5.559, 7.414], [-7.662, 2.244, 7.427], [-13.458, -1.084, 7.443], [-9.587, -1.091, 7.457], [-3.845, 2.209, 7.48], [-11.53, 2.235, 7.5], [-5.769, -1.11, 7.521], [-9.575, 3.333, 8.226], [-1.931, 3.356, 8.213], [-0.036, 0.055, 8.274], [-7.717, 0.072, 8.285], [-3.796, -0.054, 8.276], [-11.523, -0.066, 8.282], [-5.77, 3.311, 8.331], [-12.381, 1.738, 10.31], [-1.846, 3.673, 10.543], [-9.653, 3.057, 10.555], [-3.39, -0.552, 10.59], [-8.07, 0.601, 10.599], [-0.34, 0.808, 10.603], [-11.136, -0.745, 10.613], [-5.13, 2.252, 10.622], [-6.379, 4.478, 10.646], [-2.727, 1.542, 11.946], [-5.737, 0.032, 11.948], [-8.747, -1.486, 11.963], [-4.206, 4.11, 12.06], [-7.281, 2.608, 12.074], [-13.217, -0.344, 12.047], [-11.723, 3.754, 12.048], [-1.228, 5.602, 12.07], [-10.226, 1.117, 12.069], [-12.461, 1.7, 12.794], [-3.484, -0.508, 12.807], [-7.982, 0.567, 12.819], [-4.996, 2.067, 12.822], [-6.474, 4.654, 12.825], [-1.987, 3.552, 12.822], [-9.484, 3.172, 12.834], [-0.488, 0.957, 12.848], [-10.974, -0.89, 12.854], [-4.239, 0.775, 13.666], [-7.228, -0.716, 13.673], [-2.737, 4.852, 13.694], [-1.253, 2.251, 13.689], [-8.73, 1.871, 13.703], [-5.734, 3.361, 13.701], [-10.214, -2.187, 13.697], [-13.204, 2.99, 13.714], [-11.723, 0.408, 13.714], [-4.98, 5.403, 14.57], [-6.484, 1.319, 14.574], [-3.485, 2.808, 14.571], [-7.984, 3.916, 14.576], [-2.0, 0.225, 14.572], [-9.466, -0.163, 14.577], [-0.499, 4.288, 14.586], [-10.969, 2.439, 14.591], [-12.464, -1.634, 14.593], [-7.229, -0.711, 15.444], [-8.726, 1.878, 15.457], [-11.716, 0.404, 15.463], [-1.248, 2.253, 15.453], [-4.234, 0.772, 15.44], [-10.22, -2.19, 15.458], [-13.211, 2.992, 15.462], [-2.741, 4.845, 15.451], [-5.732, 3.362, 15.451], [-7.976, 0.582, 16.317], [-9.471, 3.176, 16.322], [-12.465, 1.697, 16.328], [-1.996, 3.548, 16.319], [-4.985, 2.064, 16.312], [-10.967, -0.894, 16.324], [-0.499, 0.958, 16.322], [-3.488, -0.521, 16.314], [-6.478, 4.658, 16.314], [-10.22, 1.141, 17.191], [-11.717, 3.733, 17.19], [-1.245, 5.583, 17.189], [-4.235, 4.102, 17.183], [-7.227, 2.621, 17.183], [-13.213, -0.338, 17.189], [-2.742, 1.511, 17.181], [-5.731, 0.03, 17.178], [-8.722, -1.45, 17.184], [-7.973, 0.586, 18.06], [-9.472, 3.178, 18.064], [-12.464, 1.697, 18.07], [-1.992, 3.547, 18.063], [-4.982, 2.066, 18.056], [-10.966, -0.893, 18.066], [-0.499, 0.956, 18.066], [-3.49, -0.525, 18.058], [-6.479, 4.658, 18.057], [-8.723, 1.881, 18.926], [-10.222, -2.19, 18.93], [-13.213, 2.993, 18.934], [-2.741, 4.843, 18.927], [-5.731, 3.361, 18.92], [-11.716, 0.401, 18.933], [-1.243, 2.252, 18.931], [-4.234, 0.772, 18.924], [-7.229, -0.711, 18.924], [-10.968, 2.437, 19.807], [-12.465, -1.634, 19.812], [-1.991, 0.216, 19.809], [-4.982, 5.397, 19.801], [-7.976, 3.917, 19.8], [-0.498, 4.288, 19.807], [-3.488, 2.807, 19.801], [-6.478, 1.325, 19.8], [-9.474, -0.154, 19.807], [-8.724, 1.882, 20.668], [-10.22, -2.186, 20.673], [-13.211, 2.994, 20.678], [-2.738, 4.842, 20.67], [-5.731, 3.361, 20.662], [-11.718, 0.4, 20.676], [-1.245, 2.249, 20.676], [-4.234, 0.77, 20.668], [-7.229, -0.709, 20.666], [-9.471, 3.18, 21.533], [-10.967, -0.893, 21.546], [-0.5, 0.955, 21.55], [-3.486, -0.525, 21.536], [-6.48, 4.655, 21.526], [-12.465, 1.697, 21.538], [-1.993, 3.545, 21.538], [-4.985, 2.066, 21.528], [-7.976, 0.586, 21.532]]}}, {"contact_face": "(10-10)", "contact_strains_percent": [3.4, -4.6], "area_angstrom2": 38.4, "formula": "B40Si43Ti25", "electron_barrier_eV": 0.45, "hole_barrier_eV": 0.67, "interface_energy_J_per_m2": 2.07, "rough_electron_barriers_at_the_semiconductors_upper_and_lower_faces_from_the_field_in_its_middle_eV": [0.55, 0.35], "k_mesh": [6, 6, 1], "largest_force_eV_per_angstrom": 0.069, "relaxation_settled": true, "thickest_mixed_layer_angstrom": 0.4, "contact_atoms": 65, "contact_atoms_over_3.6_angstrom_from_the_semiconductors": 40, "structure_from_the_learned_potential": {"lattice_angstrom": [[0.0, 6.662, 0.0], [-5.77, -3.331, 0.0], [0.614, -0.753, 37.119]], "species": ["Ti", "Ti", "Ti", "Ti", "B", "B", "B", "B", "B", "B", "B", "B", "Ti", "Ti", "Ti", "Ti", "Si", "Si", "Si", "Ti", "Si", "Si", "Si", "Si", "Si", "Si", "Si", "Si", "Si", "Si", "Si", "Si", "Si", "Si", "Si", "Si", "Si", "Si", "Si", "Si", "Si", "Si", "Si", "Si", "Si", "Si", "Si", "Si", "Si", "Si", "Si", "Si", "Si", "Si", "Si", "Si", "Si", "Si", "Si", "Si", "Ti", "Ti", "Ti", "Ti", "B", "B", "B", "B", "B", "B", "B", "B", "Ti", "Ti", "Ti", "Ti", "B", "B", "B", "B", "B", "B", "B", "B", "Ti", "Ti", "Ti", "Ti", "B", "B", "B", "B", "B", "B", "B", "B", "Ti", "Ti", "Ti", "Ti", "B", "B", "B", "B", "B", "B", "B", "B"], "cartesian_positions_angstrom": [[-0.163, 3.238, -14.65], [-3.047, 1.572, -14.65], [-4.493, 4.068, -14.647], [-1.601, 5.738, -14.644], [-0.887, 1.159, -13.777], [-5.21, 1.982, -13.777], [-3.76, -0.522, -13.762], [-2.331, 3.666, -13.762], [-4.485, 0.732, -12.904], [-1.608, 2.412, -12.904], [-0.158, 6.571, -12.909], [-3.048, 4.902, -12.816], [-5.241, -1.341, -12.099], [-0.859, 4.507, -12.084], [-2.297, 0.333, -12.084], [-3.782, 2.792, -12.1], [-4.407, 0.598, -10.647], [-1.685, 2.544, -10.648], [-0.108, 6.599, -10.57], [-3.213, 4.808, -10.293], [-1.916, 3.287, -8.289], [-3.882, 0.028, -8.288], [-0.045, 6.636, -8.208], [-3.877, 4.424, -7.49], [-1.964, 1.095, -7.447], [-0.035, 4.413, -7.448], [-1.923, 1.11, -5.104], [-3.846, -2.221, -5.104], [0.0, 4.442, -5.104], [0.0, 2.221, -4.318], [-1.923, -1.11, -4.318], [-3.846, 2.221, -4.318], [0.0, 2.221, -1.963], [-1.923, -1.11, -1.963], [-3.846, 2.221, -1.963], [-3.846, 0.0, -1.178], [0.0, 6.662, -1.178], [-1.923, 3.331, -1.178], [-3.846, 0.0, 1.178], [0.0, 6.662, 1.178], [-1.923, 3.331, 1.178], [-1.923, 1.11, 1.963], [-3.846, -2.221, 1.963], [0.0, 4.442, 1.963], [-1.923, 1.11, 4.318], [-3.846, -2.221, 4.318], [0.0, 4.442, 4.318], [0.0, 2.221, 5.104], [-1.923, -1.11, 5.104], [-3.846, 2.221, 5.104], [-5.771, -1.106, 7.427], [-1.947, -1.125, 7.491], [-3.875, 2.213, 7.492], [-1.916, 3.279, 8.236], [-0.045, 0.04, 8.235], [-3.89, -0.022, 8.32], [-1.669, 2.842, 10.57], [-0.299, 0.472, 10.571], [-3.228, -1.134, 10.611], [-4.525, 1.113, 10.616], [-3.872, 3.319, 11.992], [-0.991, 4.988, 11.993], [-2.421, 0.827, 12.073], [-5.328, -0.85, 12.087], [-1.712, 2.908, 12.821], [-0.265, 0.402, 12.822], [-4.594, 1.233, 12.824], [-3.158, -1.256, 12.824], [-2.435, 4.156, 13.695], [-5.315, 2.484, 13.695], [-0.99, 1.654, 13.713], [-3.875, -0.011, 13.725], [-3.152, 2.075, 14.588], [-1.707, -0.428, 14.588], [-4.596, -2.097, 14.589], [-0.272, 3.738, 14.589], [-3.874, -0.011, 15.471], [-0.99, 1.654, 15.47], [-5.317, 2.487, 15.463], [-2.432, 4.153, 15.462], [-4.597, 1.238, 16.349], [-1.712, 2.904, 16.348], [-0.269, 0.404, 16.348], [-3.153, -1.262, 16.349], [-0.99, 4.986, 17.206], [-3.875, 3.32, 17.205], [-2.432, 0.822, 17.209], [-5.318, -0.844, 17.209], [-4.596, 1.237, 18.088], [-1.712, 2.903, 18.087], [-0.269, 0.404, 18.088], [-3.153, -1.262, 18.087], [-5.318, 2.486, 18.969], [-2.433, 4.152, 18.971], [-0.991, 1.654, 18.97], [-3.875, -0.013, 18.97], [-1.711, -0.428, 19.848], [-4.596, -2.095, 19.847], [-3.154, 2.07, 19.847], [-0.268, 3.736, 19.848], [-5.318, 2.485, 20.708], [-2.432, 4.151, 20.708], [-0.992, 1.656, 20.71], [-3.873, -0.017, 20.71], [-0.27, 0.403, 21.586], [-3.151, -1.266, 21.597], [-1.713, 2.906, 21.597], [-4.597, 1.235, 21.586]]}, "structure_relaxed_in_r2scan": {"lattice_angstrom": [[0.0, 6.662, 0.0], [-5.77, -3.331, 0.0], [0.6, -0.769, 37.1]], "species": ["Ti", "Ti", "Ti", "Ti", "B", "B", "B", "B", "B", "B", "B", "B", "Ti", "Ti", "Ti", "Ti", "Si", "Si", "Si", "Ti", "Si", "Si", "Si", "Si", "Si", "Si", "Si", "Si", "Si", "Si", "Si", "Si", "Si", "Si", "Si", "Si", "Si", "Si", "Si", "Si", "Si", "Si", "Si", "Si", "Si", "Si", "Si", "Si", "Si", "Si", "Si", "Si", "Si", "Si", "Si", "Si", "Si", "Si", "Si", "Si", "Ti", "Ti", "Ti", "Ti", "B", "B", "B", "B", "B", "B", "B", "B", "Ti", "Ti", "Ti", "Ti", "B", "B", "B", "B", "B", "B", "B", "B", "Ti", "Ti", "Ti", "Ti", "B", "B", "B", "B", "B", "B", "B", "B", "Ti", "Ti", "Ti", "Ti", "B", "B", "B", "B", "B", "B", "B", "B"], "cartesian_positions_angstrom": [[-0.149, 3.249, -14.653], [-3.034, 1.583, -14.657], [-4.474, 4.081, -14.652], [-1.59, 5.746, -14.65], [-0.874, 1.168, -13.78], [-5.197, 1.996, -13.78], [-3.749, -0.51, -13.77], [-2.315, 3.677, -13.769], [-4.473, 0.742, -12.903], [-1.601, 2.422, -12.901], [-0.144, 6.583, -12.896], [-3.035, 4.914, -12.821], [-5.224, -1.328, -12.104], [-0.843, 4.518, -12.092], [-2.284, 0.343, -12.102], [-3.761, 2.812, -12.109], [-4.388, 0.619, -10.675], [-1.664, 2.553, -10.672], [-0.106, 6.606, -10.572], [-3.144, 4.851, -10.312], [-1.902, 3.265, -8.31], [-3.886, 0.042, -8.308], [-0.03, 6.642, -8.224], [-3.854, 4.419, -7.494], [-1.953, 1.085, -7.443], [-0.026, 4.417, -7.446], [-1.923, 1.11, -5.104], [-3.846, -2.221, -5.104], [0.0, 4.442, -5.104], [0.0, 2.221, -4.318], [-1.923, -1.11, -4.318], [-3.846, 2.221, -4.318], [0.0, 2.221, -1.963], [-1.923, -1.11, -1.963], [-3.846, 2.221, -1.963], [-3.846, 0.0, -1.178], [0.0, 6.662, -1.178], [-1.923, 3.331, -1.178], [-3.846, 0.0, 1.178], [0.0, 6.662, 1.178], [-1.923, 3.331, 1.178], [-1.923, 1.11, 1.963], [-3.846, -2.221, 1.963], [0.0, 4.442, 1.963], [-1.923, 1.11, 4.318], [-3.846, -2.221, 4.318], [0.0, 4.442, 4.318], [0.0, 2.221, 5.104], [-1.923, -1.11, 5.104], [-3.846, 2.221, 5.104], [-5.767, -1.09, 7.413], [-1.958, -1.102, 7.496], [-3.875, 2.244, 7.494], [-1.903, 3.29, 8.245], [-0.054, 0.061, 8.246], [-3.894, 0.01, 8.316], [-1.633, 2.799, 10.565], [-0.34, 0.496, 10.564], [-3.267, -1.098, 10.624], [-4.49, 1.043, 10.609], [-3.875, 3.309, 11.94], [-0.991, 4.974, 11.958], [-2.434, 0.812, 12.086], [-5.323, -0.857, 12.098], [-1.719, 2.898, 12.791], [-0.267, 0.389, 12.79], [-4.597, 1.229, 12.813], [-3.153, -1.273, 12.811], [-2.433, 4.141, 13.681], [-5.319, 2.478, 13.68], [-0.993, 1.643, 13.7], [-3.876, -0.022, 13.716], [-3.158, 2.07, 14.58], [-1.707, -0.443, 14.578], [-4.596, -2.114, 14.58], [-0.276, 3.732, 14.577], [-3.875, -0.021, 15.454], [-0.992, 1.644, 15.447], [-5.319, 2.479, 15.442], [-2.434, 4.142, 15.443], [-4.596, 1.231, 16.334], [-1.712, 2.895, 16.334], [-0.272, 0.394, 16.335], [-3.156, -1.273, 16.334], [-0.992, 4.975, 17.19], [-3.876, 3.312, 17.19], [-2.434, 0.812, 17.193], [-5.319, -0.854, 17.194], [-4.598, 1.229, 18.07], [-1.714, 2.895, 18.068], [-0.269, 0.396, 18.07], [-3.154, -1.269, 18.069], [-5.32, 2.478, 18.955], [-2.435, 4.143, 18.954], [-0.992, 1.646, 18.954], [-3.876, -0.021, 18.954], [-1.712, -0.436, 19.831], [-4.598, -2.103, 19.831], [-3.156, 2.063, 19.831], [-0.27, 3.728, 19.831], [-5.319, 2.479, 20.689], [-2.433, 4.145, 20.687], [-0.992, 1.648, 20.69], [-3.876, -0.022, 20.69], [-0.27, 0.398, 21.573], [-3.154, -1.273, 21.579], [-1.716, 2.898, 21.578], [-4.599, 1.228, 21.573]]}}, {"contact_face": "(0001)", "contact_strains_percent": [-2.9, -2.9], "area_angstrom2": 89.7, "formula": "B96Si106Ti62", "electron_barrier_eV": 0.36, "hole_barrier_eV": 0.75, "interface_energy_J_per_m2": 2.0, "rough_electron_barriers_at_the_semiconductors_upper_and_lower_faces_from_the_field_in_its_middle_eV": [0.31, 0.42], "depth_of_the_deepest_atom_whose_bonding_differs_from_the_bulks_angstrom": 3.9, "k_mesh": [4, 4, 1], "largest_force_eV_per_angstrom": 0.082, "relaxation_settled": true, "thickest_mixed_layer_angstrom": 0.8, "contact_atoms": 158, "contact_atoms_over_3.6_angstrom_from_the_semiconductors": 130, "structure_from_the_learned_potential": {"lattice_angstrom": [[-1.923, 9.993, 0.0], [-7.693, -6.662, 0.0], [-0.937, -3.621, 38.267]], "species": ["Ti", "Ti", "Ti", "Ti", "Ti", "Ti", "Ti", "Ti", "Ti", "Ti", "Ti", "Ti", "B", "B", "B", "B", "B", "B", "B", "B", "B", "B", "B", "B", "B", "B", "B", "B", "B", "B", "B", "B", "B", "B", "B", "B", "Ti", "Ti", "Ti", "Ti", "Ti", "Ti", "Ti", "Ti", "Ti", "Ti", "Ti", "Ti", "Si", "Si", "Si", "Si", "Si", "Si", "Si", "Si", "Si", "Si", "Si", "Ti", "Si", "Si", "Si", "Si", "Si", "Si", "Si", "Si", "Si", "Si", "Si", "Si", "Si", "Si", "Si", "Si", "Si", "Si", "Si", "Si", "Si", "Si", "Si", "Si", "Si", "Si", "Si", "Si", "Si", "Si", "Si", "Si", "Si", "Si", "Si", "Si", "Si", "Si", "Si", "Si", "Si", "Si", "Si", "Si", "Si", "Si", "Si", "Si", "Si", "Si", "Si", "Si", "Si", "Si", "Si", "Si", "Si", "Si", "Si", "Si", "Si", "Si", "Si", "Si", "Si", "Si", "Si", "Si", "Si", "Si", "Si", "Si", "Si", "Si", "Si", "Si", "Si", "Si", "Si", "Si", "Si", "Si", "Si", "Si", "Ti", "Si", "Si", "Si", "Si", "Si", "Si", "Si", "Si", "Si", "Si", "Si", "Ti", "Ti", "Ti", "Ti", "Ti", "Ti", "Ti", "Ti", "Ti", "Ti", "Ti", "Ti", "B", "B", "B", "B", "B", "B", "B", "B", "B", "B", "B", "B", "B", "B", "B", "B", "B", "B", "B", "B", "B", "B", "B", "B", "Ti", "Ti", "Ti", "Ti", "Ti", "Ti", "Ti", "Ti", "Ti", "Ti", "Ti", "Ti", "B", "B", "B", "B", "B", "B", "B", "B", "B", "B", "B", "B", "B", "B", "B", "B", "B", "B", "B", "B", "B", "B", "B", "B", "Ti", "Ti", "Ti", "Ti", "Ti", "Ti", "Ti", "Ti", "Ti", "Ti", "Ti", "Ti", "B", "B", "B", "B", "B", "B", "B", "B", "B", "B", "B", "B", "B", "B", "B", "B", "B", "B", "B", "B", "B", "B", "B", "B"], "cartesian_positions_angstrom": [[-4.452, -0.305, -15.885], [-5.421, -3.09, -15.884], [-4.448, 7.462, -15.878], [-7.349, -0.859, -15.879], [-6.379, 1.915, -15.877], [-5.413, 4.685, -15.875], [-3.487, 2.471, -15.876], [-0.611, 3.024, -15.871], [-1.563, 0.252, -15.87], [-2.53, 5.247, -15.869], [-8.302, 4.13, -15.868], [-1.572, 8.023, -15.865], [-5.743, -1.418, -14.288], [-4.143, -1.98, -14.28], [-5.744, 6.344, -14.281], [-2.846, -0.861, -14.277], [-6.058, 0.246, -14.277], [-4.765, 1.356, -14.268], [-4.127, 5.797, -14.263], [-5.084, 3.023, -14.266], [-6.697, -4.198, -14.262], [-3.168, 0.808, -14.261], [-6.689, 3.574, -14.255], [-7.024, -2.524, -14.256], [-3.172, 8.582, -14.25], [-7.02, 5.24, -14.249], [-7.667, 0.807, -14.241], [-2.213, 3.578, -14.244], [-1.255, 6.362, -14.242], [-7.978, 2.47, -14.243], [-1.892, 1.92, -14.24], [-0.934, 4.699, -14.24], [-3.801, 4.131, -14.234], [-1.887, 9.691, -14.232], [-0.28, 1.359, -14.231], [-2.852, 6.912, -14.225], [-4.515, 7.432, -12.725], [-6.327, 1.892, -12.699], [-4.43, -0.339, -12.713], [-0.599, 3.049, -12.691], [-5.37, 4.701, -12.69], [-5.468, -3.072, -12.648], [-7.333, -0.84, -12.662], [-1.586, 0.292, -12.636], [-1.599, 8.058, -12.597], [-8.239, 4.109, -12.591], [-2.501, 5.22, -12.573], [-3.547, 2.454, -12.564], [-5.631, -1.139, -10.743], [-2.108, -1.17, -10.701], [-6.899, -4.381, -10.679], [-2.14, 3.171, -10.642], [-1.208, 6.435, -10.636], [-5.633, 3.269, -10.595], [-6.336, 5.742, -10.615], [-7.708, 1.877, -10.594], [-3.73, 0.698, -10.546], [-3.68, 6.429, -10.523], [-9.581, 3.302, -10.464], [-7.681, -2.222, -9.903], [-5.647, -3.422, -8.6], [-7.726, 0.08, -8.449], [-1.95, 3.334, -8.266], [-3.821, 0.078, -8.273], [-5.738, 3.301, -8.235], [-3.843, 6.63, -8.194], [-9.599, 3.326, -8.139], [-3.863, -2.202, -7.535], [-5.79, 1.092, -7.472], [-7.657, 4.466, -7.466], [-1.918, 7.743, -7.438], [-7.663, -2.211, -7.448], [-3.849, 4.429, -7.434], [-1.902, 1.135, -7.43], [-7.693, -2.221, -5.104], [-1.923, 7.773, -5.104], [-5.77, 1.11, -5.104], [-7.693, 4.442, -5.104], [-1.923, 1.11, -5.104], [-3.846, 4.442, -5.104], [-3.846, -2.221, -5.104], [-5.77, -1.11, -4.318], [-7.693, 2.221, -4.318], [-3.846, 2.221, -4.318], [-5.77, 5.552, -4.318], [-7.693, -4.442, -4.318], [-1.923, 5.552, -4.318], [-1.923, -1.11, -4.318], [-5.77, -1.11, -1.963], [-7.693, 2.221, -1.963], [-3.846, 2.221, -1.963], [-5.77, 5.552, -1.963], [-7.693, -4.442, -1.963], [-1.923, 5.552, -1.963], [-1.923, -1.11, -1.963], [-3.846, 0.0, -1.178], [-5.77, 3.331, -1.178], [-1.923, 3.331, -1.178], [-3.846, 6.662, -1.178], [-5.77, -3.331, -1.178], [-7.693, 0.0, -1.178], [-1.923, 9.993, -1.178], [-3.846, 0.0, 1.178], [-5.77, 3.331, 1.178], [-1.923, 3.331, 1.178], [-3.846, 6.662, 1.178], [-5.77, -3.331, 1.178], [-7.693, 0.0, 1.178], [-1.923, 9.993, 1.178], [-1.923, 1.11, 1.963], [-3.846, 4.442, 1.963], [-7.693, -2.221, 1.963], [-1.923, 7.773, 1.963], [-3.846, -2.221, 1.963], [-5.77, 1.11, 1.963], [-7.693, 4.442, 1.963], [-1.923, 1.11, 4.318], [-3.846, 4.442, 4.318], [-7.693, -2.221, 4.318], [-1.923, 7.773, 4.318], [-3.846, -2.221, 4.318], [-5.77, 1.11, 4.318], [-7.693, 4.442, 4.318], [-7.693, -4.442, 5.104], [-1.923, 5.552, 5.104], [-5.77, -1.11, 5.104], [-7.693, 2.221, 5.104], [-1.923, -1.11, 5.104], [-3.846, 2.221, 5.104], [-5.77, 5.552, 5.104], [-5.744, -1.059, 7.411], [-7.742, 2.193, 7.438], [-1.893, 5.521, 7.443], [-3.871, 2.271, 7.487], [-1.996, -1.097, 7.479], [-5.78, 5.572, 7.498], [-7.648, -4.462, 7.492], [-1.888, 3.308, 8.223], [-7.677, -0.022, 8.238], [-1.962, 9.94, 8.239], [-3.759, 6.675, 8.281], [-5.864, 3.291, 8.314], [-5.788, -3.217, 8.337], [-3.898, 0.087, 8.373], [-5.796, 5.716, 10.036], [-1.769, 3.122, 10.544], [-7.327, -0.213, 10.546], [-2.238, 0.736, 10.568], [-1.97, 9.635, 10.562], [-3.125, 6.46, 10.569], [-4.839, 0.196, 10.604], [-6.404, 3.069, 10.618], [-6.252, -5.07, 10.667], [-5.734, -2.344, 10.654], [-3.189, -1.866, 10.696], [-3.999, 4.123, 10.757], [-1.524, 7.176, 12.544], [-3.502, 1.65, 12.569], [-0.546, 2.109, 12.57], [-6.331, 1.123, 12.582], [-1.597, -0.649, 12.62], [-7.314, -1.738, 12.641], [-2.484, 4.428, 12.704], [-8.237, 3.272, 12.685], [-4.469, 6.578, 12.696], [-5.381, -3.901, 12.714], [-4.455, -1.166, 12.764], [-5.415, 3.896, 12.781], [-1.87, 1.062, 14.222], [-2.18, 2.722, 14.226], [-7.634, -0.039, 14.231], [-7.954, 1.616, 14.231], [-1.214, 5.516, 14.239], [-0.271, 0.499, 14.228], [-1.869, 8.828, 14.231], [-0.901, 3.832, 14.24], [-3.149, 7.723, 14.237], [-3.152, -0.035, 14.244], [-5.068, 2.182, 14.253], [-6.045, -0.587, 14.256], [-7.001, -3.385, 14.252], [-4.756, 0.525, 14.264], [-2.816, 6.072, 14.258], [-3.778, 3.289, 14.273], [-6.684, -5.049, 14.278], [-6.674, 2.73, 14.288], [-4.1, 4.96, 14.3], [-7.006, 4.402, 14.298], [-2.83, -1.71, 14.298], [-4.116, -2.816, 14.304], [-5.728, -2.261, 14.306], [-5.717, 5.516, 14.32], [-1.542, 7.177, 15.871], [-0.593, 2.171, 15.874], [-3.461, 1.623, 15.877], [-1.542, -0.596, 15.876], [-7.324, -1.705, 15.881], [-2.494, 4.396, 15.881], [-6.358, 1.068, 15.883], [-8.289, 3.279, 15.884], [-4.434, -1.142, 15.893], [-5.39, 3.838, 15.9], [-4.42, 6.625, 15.9], [-5.405, -3.929, 15.904], [-6.996, 4.398, 17.518], [-6.034, -0.596, 17.514], [-6.998, -3.374, 17.514], [-0.265, 0.511, 17.512], [-3.147, 7.731, 17.512], [-7.957, 1.622, 17.511], [-1.224, 5.51, 17.512], [-2.186, 2.733, 17.512], [-3.148, -0.042, 17.512], [-4.11, -2.817, 17.518], [-4.107, 4.954, 17.517], [-5.071, 2.178, 17.513], [-5.712, 5.509, 17.519], [-4.751, 0.514, 17.514], [-5.714, -2.262, 17.519], [-6.677, -5.041, 17.515], [-1.866, 8.839, 17.513], [-6.675, 2.733, 17.517], [-7.636, -0.042, 17.512], [-0.905, 3.843, 17.513], [-1.866, 1.067, 17.511], [-2.827, -1.707, 17.517], [-2.825, 6.064, 17.514], [-3.787, 3.288, 17.514], [-5.393, -3.928, 19.139], [-6.353, 1.068, 19.138], [-7.316, -1.707, 19.138], [-0.586, 2.178, 19.138], [-1.545, -0.597, 19.138], [-8.278, 3.287, 19.138], [-1.545, 7.175, 19.139], [-2.505, 4.399, 19.139], [-3.467, 1.623, 19.138], [-4.429, -1.151, 19.139], [-4.427, 6.621, 19.139], [-5.39, 3.843, 19.139], [-6.994, 4.399, 20.759], [-6.032, -0.597, 20.76], [-6.995, -3.373, 20.759], [-0.264, 0.513, 20.761], [-3.147, 7.731, 20.763], [-7.956, 1.622, 20.762], [-1.224, 5.51, 20.762], [-2.187, 2.735, 20.762], [-3.147, -0.041, 20.762], [-4.108, -2.818, 20.76], [-4.108, 4.955, 20.762], [-5.07, 2.178, 20.76], [-5.71, 5.51, 20.76], [-4.749, 0.513, 20.764], [-5.711, -2.262, 20.76], [-6.674, -5.039, 20.759], [-1.866, 8.84, 20.761], [-6.672, 2.733, 20.759], [-7.634, -0.043, 20.762], [-0.904, 3.845, 20.763], [-1.866, 1.068, 20.763], [-2.826, -1.707, 20.763], [-2.826, 6.065, 20.764], [-3.788, 3.289, 20.764]]}, "structure_relaxed_in_r2scan": {"lattice_angstrom": [[-1.923, 9.993, 0.0], [-7.693, -6.662, 0.0], [-0.996, -3.572, 38.351]], "species": ["Ti", "Ti", "Ti", "Ti", "Ti", "Ti", "Ti", "Ti", "Ti", "Ti", "Ti", "Ti", "B", "B", "B", "B", "B", "B", "B", "B", "B", "B", "B", "B", "B", "B", "B", "B", "B", "B", "B", "B", "B", "B", "B", "B", "Ti", "Ti", "Ti", "Ti", "Ti", "Ti", "Ti", "Ti", "Ti", "Ti", "Ti", "Ti", "Si", "Si", "Si", "Si", "Si", "Si", "Si", "Si", "Si", "Si", "Si", "Ti", "Si", "Si", "Si", "Si", "Si", "Si", "Si", "Si", "Si", "Si", "Si", "Si", "Si", "Si", "Si", "Si", "Si", "Si", "Si", "Si", "Si", "Si", "Si", "Si", "Si", "Si", "Si", "Si", "Si", "Si", "Si", "Si", "Si", "Si", "Si", "Si", "Si", "Si", "Si", "Si", "Si", "Si", "Si", "Si", "Si", "Si", "Si", "Si", "Si", "Si", "Si", "Si", "Si", "Si", "Si", "Si", "Si", "Si", "Si", "Si", "Si", "Si", "Si", "Si", "Si", "Si", "Si", "Si", "Si", "Si", "Si", "Si", "Si", "Si", "Si", "Si", "Si", "Si", "Si", "Si", "Si", "Si", "Si", "Si", "Ti", "Si", "Si", "Si", "Si", "Si", "Si", "Si", "Si", "Si", "Si", "Si", "Ti", "Ti", "Ti", "Ti", "Ti", "Ti", "Ti", "Ti", "Ti", "Ti", "Ti", "Ti", "B", "B", "B", "B", "B", "B", "B", "B", "B", "B", "B", "B", "B", "B", "B", "B", "B", "B", "B", "B", "B", "B", "B", "B", "Ti", "Ti", "Ti", "Ti", "Ti", "Ti", "Ti", "Ti", "Ti", "Ti", "Ti", "Ti", "B", "B", "B", "B", "B", "B", "B", "B", "B", "B", "B", "B", "B", "B", "B", "B", "B", "B", "B", "B", "B", "B", "B", "B", "Ti", "Ti", "Ti", "Ti", "Ti", "Ti", "Ti", "Ti", "Ti", "Ti", "Ti", "Ti", "B", "B", "B", "B", "B", "B", "B", "B", "B", "B", "B", "B", "B", "B", "B", "B", "B", "B", "B", "B", "B", "B", "B", "B"], "cartesian_positions_angstrom": [[-4.442, -0.351, -15.898], [-5.41, -3.136, -15.888], [-4.438, 7.417, -15.892], [-7.334, -0.906, -15.888], [-6.364, 1.866, -15.888], [-5.4, 4.64, -15.888], [-3.478, 2.426, -15.888], [-0.602, 2.978, -15.881], [-1.556, 0.204, -15.884], [-2.517, 5.197, -15.881], [-8.29, 4.086, -15.886], [-1.559, 7.977, -15.882], [-5.733, -1.464, -14.274], [-4.13, -2.026, -14.274], [-5.73, 6.3, -14.275], [-2.835, -0.908, -14.275], [-6.049, 0.201, -14.265], [-4.757, 1.311, -14.252], [-4.114, 5.751, -14.255], [-5.076, 2.978, -14.257], [-6.686, -4.245, -14.253], [-3.158, 0.762, -14.262], [-6.68, 3.528, -14.25], [-7.015, -2.574, -14.247], [-3.163, 8.534, -14.248], [-7.01, 5.192, -14.246], [-7.656, 0.759, -14.24], [-2.202, 3.532, -14.23], [-1.244, 6.314, -14.238], [-7.968, 2.422, -14.24], [-1.881, 1.873, -14.232], [-0.924, 4.647, -14.227], [-3.79, 4.085, -14.22], [-1.877, 9.644, -14.231], [-0.273, 1.314, -14.225], [-2.839, 6.866, -14.225], [-4.489, 7.398, -12.717], [-6.34, 1.855, -12.693], [-4.426, -0.379, -12.726], [-0.595, 2.994, -12.668], [-5.375, 4.662, -12.686], [-5.433, -3.119, -12.673], [-7.324, -0.899, -12.663], [-1.58, 0.213, -12.643], [-1.57, 8.017, -12.593], [-8.254, 4.061, -12.607], [-2.492, 5.2, -12.571], [-3.522, 2.392, -12.563], [-5.595, -1.224, -10.747], [-2.079, -1.219, -10.656], [-6.805, -4.391, -10.672], [-2.177, 3.198, -10.631], [-1.176, 6.432, -10.633], [-5.566, 3.233, -10.605], [-6.207, 5.803, -10.594], [-7.674, 1.904, -10.55], [-3.755, 0.63, -10.544], [-3.684, 6.369, -10.511], [-9.581, 3.318, -10.478], [-7.691, -2.254, -9.906], [-5.65, -3.422, -8.608], [-7.749, 0.084, -8.431], [-1.967, 3.341, -8.248], [-3.828, 0.074, -8.254], [-5.769, 3.294, -8.244], [-3.857, 6.629, -8.191], [-9.615, 3.33, -8.155], [-3.877, -2.205, -7.532], [-5.799, 1.082, -7.467], [-7.677, 4.472, -7.469], [-1.939, 7.744, -7.436], [-7.691, -2.199, -7.45], [-3.876, 4.421, -7.428], [-1.91, 1.138, -7.428], [-7.693, -2.221, -5.104], [-1.923, 7.773, -5.104], [-5.77, 1.11, -5.104], [-7.693, 4.442, -5.104], [-1.923, 1.11, -5.104], [-3.846, 4.442, -5.104], [-3.846, -2.221, -5.104], [-5.77, -1.11, -4.318], [-7.693, 2.221, -4.318], [-3.846, 2.221, -4.318], [-5.77, 5.552, -4.318], [-7.693, -4.442, -4.318], [-1.923, 5.552, -4.318], [-1.923, -1.11, -4.318], [-5.77, -1.11, -1.963], [-7.693, 2.221, -1.963], [-3.846, 2.221, -1.963], [-5.77, 5.552, -1.963], [-7.693, -4.442, -1.963], [-1.923, 5.552, -1.963], [-1.923, -1.11, -1.963], [-3.846, 0.0, -1.178], [-5.77, 3.331, -1.178], [-1.923, 3.331, -1.178], [-3.846, 6.662, -1.178], [-5.77, -3.331, -1.178], [-7.693, 0.0, -1.178], [-1.923, 9.993, -1.178], [-3.846, 0.0, 1.178], [-5.77, 3.331, 1.178], [-1.923, 3.331, 1.178], [-3.846, 6.662, 1.178], [-5.77, -3.331, 1.178], [-7.693, 0.0, 1.178], [-1.923, 9.993, 1.178], [-1.923, 1.11, 1.963], [-3.846, 4.442, 1.963], [-7.693, -2.221, 1.963], [-1.923, 7.773, 1.963], [-3.846, -2.221, 1.963], [-5.77, 1.11, 1.963], [-7.693, 4.442, 1.963], [-1.923, 1.11, 4.318], [-3.846, 4.442, 4.318], [-7.693, -2.221, 4.318], [-1.923, 7.773, 4.318], [-3.846, -2.221, 4.318], [-5.77, 1.11, 4.318], [-7.693, 4.442, 4.318], [-7.693, -4.442, 5.104], [-1.923, 5.552, 5.104], [-5.77, -1.11, 5.104], [-7.693, 2.221, 5.104], [-1.923, -1.11, 5.104], [-3.846, 2.221, 5.104], [-5.77, 5.552, 5.104], [-5.778, -1.089, 7.433], [-7.709, 2.198, 7.435], [-1.903, 5.544, 7.432], [-3.823, 2.258, 7.486], [-1.974, -1.109, 7.479], [-5.778, 5.554, 7.464], [-7.676, -4.476, 7.472], [-1.861, 3.351, 8.27], [-7.695, -0.009, 8.255], [-1.936, 9.939, 8.25], [-3.766, 6.68, 8.305], [-5.794, 3.251, 8.31], [-5.827, -3.271, 8.306], [-3.9, 0.039, 8.283], [-5.76, 5.553, 9.956], [-1.478, 3.538, 10.601], [-7.691, -0.026, 10.61], [-1.964, 1.127, 10.665], [-1.994, 9.606, 10.579], [-3.129, 6.562, 10.612], [-4.28, 0.279, 10.603], [-6.223, 2.771, 10.618], [-6.004, -5.326, 10.75], [-5.999, -2.697, 10.624], [-3.497, -2.124, 10.744], [-3.917, 4.132, 10.765], [-1.607, 7.185, 12.62], [-3.508, 1.658, 12.683], [-0.612, 2.151, 12.656], [-6.375, 1.075, 12.6], [-1.626, -0.604, 12.655], [-7.369, -1.724, 12.609], [-2.537, 4.42, 12.768], [-8.309, 3.26, 12.737], [-4.493, 6.594, 12.743], [-5.406, -3.924, 12.755], [-4.507, -1.145, 12.75], [-5.453, 3.879, 12.751], [-1.912, 1.07, 14.282], [-2.223, 2.735, 14.286], [-7.683, -0.04, 14.251], [-8.002, 1.613, 14.263], [-1.261, 5.518, 14.269], [-0.315, 0.507, 14.275], [-1.92, 8.836, 14.277], [-0.94, 3.843, 14.288], [-3.2, 7.733, 14.272], [-3.199, -0.031, 14.28], [-5.118, 2.184, 14.274], [-6.092, -0.59, 14.265], [-7.04, -3.376, 14.272], [-4.802, 0.524, 14.286], [-2.866, 6.074, 14.299], [-3.831, 3.293, 14.312], [-6.721, -5.044, 14.303], [-6.72, 2.725, 14.298], [-4.152, 4.958, 14.324], [-7.046, 4.395, 14.317], [-2.88, -1.701, 14.306], [-4.16, -2.808, 14.318], [-5.77, -2.258, 14.3], [-5.759, 5.513, 14.327], [-1.588, 7.179, 15.921], [-0.631, 2.18, 15.926], [-3.515, 1.625, 15.925], [-1.592, -0.593, 15.924], [-7.365, -1.702, 15.921], [-2.546, 4.402, 15.932], [-6.402, 1.066, 15.922], [-8.327, 3.285, 15.927], [-4.482, -1.144, 15.932], [-5.439, 3.841, 15.938], [-4.475, 6.627, 15.936], [-5.444, -3.924, 15.936], [-7.043, 4.401, 17.561], [-6.081, -0.594, 17.558], [-7.043, -3.37, 17.556], [-0.311, 0.515, 17.558], [-3.195, 7.734, 17.558], [-8.004, 1.625, 17.559], [-1.271, 5.513, 17.559], [-2.233, 2.736, 17.56], [-3.196, -0.039, 17.56], [-4.158, -2.814, 17.562], [-4.156, 4.958, 17.564], [-5.118, 2.181, 17.557], [-5.759, 5.512, 17.564], [-4.797, 0.516, 17.56], [-5.76, -2.259, 17.563], [-6.722, -5.038, 17.563], [-1.914, 8.843, 17.56], [-6.722, 2.735, 17.562], [-7.682, -0.04, 17.556], [-0.95, 3.846, 17.562], [-1.913, 1.071, 17.56], [-2.874, -1.704, 17.563], [-2.872, 6.068, 17.561], [-3.834, 3.292, 17.564], [-5.441, -3.926, 19.196], [-6.401, 1.07, 19.194], [-7.362, -1.703, 19.195], [-0.632, 2.182, 19.196], [-1.593, -0.595, 19.196], [-8.324, 3.291, 19.194], [-1.592, 7.178, 19.195], [-2.553, 4.402, 19.198], [-3.516, 1.626, 19.195], [-4.478, -1.148, 19.197], [-4.476, 6.624, 19.198], [-5.438, 3.846, 19.196], [-7.043, 4.402, 20.827], [-6.08, -0.594, 20.83], [-7.043, -3.37, 20.827], [-0.313, 0.515, 20.831], [-3.195, 7.734, 20.833], [-8.004, 1.625, 20.833], [-1.272, 5.513, 20.833], [-2.235, 2.737, 20.832], [-3.195, -0.039, 20.833], [-4.156, -2.815, 20.83], [-4.157, 4.958, 20.83], [-5.118, 2.182, 20.828], [-5.758, 5.512, 20.829], [-4.796, 0.516, 20.835], [-5.759, -2.259, 20.832], [-6.722, -5.036, 20.833], [-1.914, 8.843, 20.831], [-6.72, 2.735, 20.83], [-7.682, -0.039, 20.829], [-0.952, 3.847, 20.833], [-1.914, 1.071, 20.833], [-2.873, -1.704, 20.832], [-2.874, 6.068, 20.835], [-3.835, 3.292, 20.834]]}}, {"contact_face": "(10-10)", "contact_strains_percent": [6.0, 3.4], "area_angstrom2": 64.1, "formula": "B60Si72Ti36", "electron_barrier_eV": 0.42, "hole_barrier_eV": 0.7, "interface_energy_J_per_m2": 2.13, "k_mesh": [4, 4, 1], "largest_force_eV_per_angstrom": 0.07, "relaxation_settled": true, "thickest_mixed_layer_angstrom": 0.0, "contact_atoms": 96, "contact_atoms_over_3.6_angstrom_from_the_semiconductors": 60, "structure_from_the_learned_potential": {"lattice_angstrom": [[0.0, 6.662, 0.0], [-9.616, -3.331, 0.0], [-2.889, 0.037, 36.654]], "species": ["Ti", "Ti", "Ti", "Ti", "Ti", "Ti", "B", "B", "B", "B", "B", "B", "B", "B", "B", "B", "B", "B", "Ti", "Ti", "Ti", "Ti", "Ti", "Ti", "Si", "Si", "Si", "Si", "Si", "Si", "Si", "Si", "Si", "Si", "Si", "Si", "Si", "Si", "Si", "Si", "Si", "Si", "Si", "Si", "Si", "Si", "Si", "Si", "Si", "Si", "Si", "Si", "Si", "Si", "Si", "Si", "Si", "Si", "Si", "Si", "Si", "Si", "Si", "Si", "Si", "Si", "Si", "Si", "Si", "Si", "Si", "Si", "Si", "Si", "Si", "Si", "Si", "Si", "Si", "Si", "Si", "Si", "Si", "Si", "Si", "Si", "Si", "Si", "Si", "Si", "Si", "Si", "Si", "Si", "Si", "Si", "Ti", "Ti", "Ti", "Ti", "Ti", "Ti", "B", "B", "B", "B", "B", "B", "B", "B", "B", "B", "B", "B", "Ti", "Ti", "Ti", "Ti", "Ti", "Ti", "B", "B", "B", "B", "B", "B", "B", "B", "B", "B", "B", "B", "Ti", "Ti", "Ti", "Ti", "Ti", "Ti", "B", "B", "B", "B", "B", "B", "B", "B", "B", "B", "B", "B", "Ti", "Ti", "Ti", "Ti", "Ti", "Ti", "B", "B", "B", "B", "B", "B", "B", "B", "B", "B", "B", "B"], "cartesian_positions_angstrom": [[-5.46, -1.687, -14.43], [-2.244, 4.975, -14.43], [-5.459, 1.647, -14.428], [-2.245, 1.647, -14.428], [-8.66, -1.686, -14.387], [-8.66, 1.645, -14.387], [-3.853, -0.019, -13.597], [-3.853, 3.31, -13.578], [-0.658, -0.02, -13.535], [-7.048, -0.02, -13.535], [-7.067, 3.311, -13.522], [-0.639, 3.311, -13.522], [-2.273, -0.022, -12.702], [-5.433, -0.023, -12.701], [-5.46, 3.313, -12.693], [-2.245, 3.313, -12.693], [-8.687, 3.31, -12.655], [-8.634, -0.021, -12.654], [-3.85, 1.661, -11.972], [-3.851, 4.963, -11.988], [-0.693, 1.638, -11.846], [-7.008, 1.639, -11.846], [-7.012, -1.677, -11.851], [-0.69, 4.986, -11.852], [-2.379, 3.325, -10.551], [-5.319, 3.322, -10.551], [-8.669, -0.011, -10.537], [-5.194, -0.017, -10.548], [-2.508, -0.018, -10.548], [-8.65, 3.316, -10.537], [-7.778, -0.019, -8.289], [-9.521, 3.312, -8.285], [-3.835, -0.04, -8.301], [-1.97, 3.316, -8.224], [-5.716, 3.316, -8.225], [-1.89, 1.08, -7.499], [-5.79, 1.077, -7.503], [-7.65, -2.223, -7.46], [-0.035, 4.438, -7.461], [-3.843, 4.443, -7.427], [-7.693, -2.221, -5.104], [-3.846, 4.442, -5.104], [-5.77, 1.11, -5.104], [0.0, 4.442, -5.104], [-1.923, 1.11, -5.104], [-5.77, -1.11, -4.318], [-1.923, 5.552, -4.318], [-3.846, 2.221, -4.318], [-7.693, 2.221, -4.318], [0.0, 2.221, -4.318], [-5.77, -1.11, -1.963], [-1.923, 5.552, -1.963], [-3.846, 2.221, -1.963], [-7.693, 2.221, -1.963], [0.0, 2.221, -1.963], [-3.846, 0.0, -1.178], [0.0, 6.662, -1.178], [-1.923, 3.331, -1.178], [-5.77, 3.331, -1.178], [-7.693, 0.0, -1.178], [-3.846, 0.0, 1.178], [0.0, 6.662, 1.178], [-1.923, 3.331, 1.178], [-5.77, 3.331, 1.178], [-7.693, 0.0, 1.178], [-1.923, 1.11, 1.963], [-7.693, -2.221, 1.963], [0.0, 4.442, 1.963], [-3.846, 4.442, 1.963], [-5.77, 1.11, 1.963], [-1.923, 1.11, 4.318], [-7.693, -2.221, 4.318], [0.0, 4.442, 4.318], [-3.846, 4.442, 4.318], [-5.77, 1.11, 4.318], [0.0, 2.221, 5.104], [-5.77, -1.11, 5.104], [-7.693, 2.221, 5.104], [-1.923, 5.552, 5.104], [-3.846, 2.221, 5.104], [-1.933, 5.553, 7.427], [-5.742, -1.104, 7.46], [-7.74, 2.227, 7.46], [-9.595, -1.081, 7.5], [-3.884, 2.251, 7.499], [-3.807, 0.015, 8.226], [-0.059, 0.015, 8.226], [-7.615, 0.022, 8.284], [-1.932, 3.371, 8.296], [-5.867, 3.352, 8.283], [-0.6, 3.343, 10.542], [-6.751, 3.333, 10.532], [-3.275, 3.344, 10.546], [-6.732, 0.002, 10.531], [-0.476, -0.004, 10.548], [-3.395, -0.002, 10.547], [-8.396, -1.645, 11.835], [-5.095, -1.662, 11.842], [-8.393, 1.67, 11.841], [-5.09, 1.686, 11.836], [-1.936, 1.664, 11.968], [-1.937, 5.022, 11.986], [-6.718, 3.348, 12.645], [-6.771, 0.017, 12.646], [-0.329, 0.015, 12.683], [-3.543, 0.015, 12.684], [-0.358, 3.349, 12.693], [-3.515, 3.349, 12.694], [-5.151, 0.016, 13.514], [-8.339, 3.347, 13.514], [-8.359, 0.015, 13.527], [-5.131, 3.346, 13.528], [-1.937, 0.017, 13.572], [-1.937, 3.344, 13.591], [-6.743, 1.683, 14.377], [-6.743, -1.648, 14.377], [-0.328, 1.681, 14.42], [-0.328, 5.015, 14.421], [-3.543, 5.015, 14.422], [-3.543, 1.681, 14.42], [-8.341, 3.348, 15.28], [-8.345, 0.015, 15.286], [-1.936, 0.017, 15.314], [-1.936, 3.346, 15.322], [-5.147, 0.017, 15.28], [-5.143, 3.347, 15.287], [-0.33, 0.018, 16.156], [-0.331, 3.348, 16.16], [-3.543, 0.017, 16.156], [-3.542, 3.348, 16.16], [-6.745, 0.017, 16.139], [-6.744, 3.348, 16.139], [-1.935, 5.014, 17.028], [-1.935, 1.682, 17.029], [-5.141, -1.648, 17.011], [-5.141, 1.682, 17.011], [-8.345, -1.649, 17.011], [-8.345, 1.683, 17.011], [-0.331, 0.016, 17.897], [-0.331, 3.347, 17.898], [-3.541, 0.016, 17.896], [-3.541, 3.347, 17.899], [-6.744, 0.016, 17.885], [-6.744, 3.347, 17.886], [-1.936, 0.017, 18.761], [-1.936, 3.348, 18.762], [-5.139, 0.017, 18.748], [-5.139, 3.348, 18.751], [-8.348, 0.017, 18.749], [-8.348, 3.348, 18.75], [-3.536, 5.014, 19.633], [-3.536, 1.683, 19.633], [-6.742, -1.649, 19.616], [-6.742, 1.684, 19.616], [-0.332, 1.682, 19.633], [-0.332, 5.014, 19.633], [-1.935, 0.016, 20.507], [-1.935, 3.347, 20.508], [-5.137, 0.017, 20.487], [-5.137, 3.347, 20.492], [-8.348, 0.017, 20.487], [-8.349, 3.347, 20.492], [-3.536, 0.017, 21.36], [-3.532, 3.347, 21.367], [-6.743, 0.018, 21.326], [-6.743, 3.347, 21.334], [-0.334, 3.348, 21.36], [-0.337, 0.016, 21.367]]}, "structure_relaxed_in_r2scan": {"lattice_angstrom": [[0.0, 6.662, 0.0], [-9.616, -3.331, 0.0], [-2.888, 0.053, 36.624]], "species": ["Ti", "Ti", "Ti", "Ti", "Ti", "Ti", "B", "B", "B", "B", "B", "B", "B", "B", "B", "B", "B", "B", "Ti", "Ti", "Ti", "Ti", "Ti", "Ti", "Si", "Si", "Si", "Si", "Si", "Si", "Si", "Si", "Si", "Si", "Si", "Si", "Si", "Si", "Si", "Si", "Si", "Si", "Si", "Si", "Si", "Si", "Si", "Si", "Si", "Si", "Si", "Si", "Si", "Si", "Si", "Si", "Si", "Si", "Si", "Si", "Si", "Si", "Si", "Si", "Si", "Si", "Si", "Si", "Si", "Si", "Si", "Si", "Si", "Si", "Si", "Si", "Si", "Si", "Si", "Si", "Si", "Si", "Si", "Si", "Si", "Si", "Si", "Si", "Si", "Si", "Si", "Si", "Si", "Si", "Si", "Si", "Ti", "Ti", "Ti", "Ti", "Ti", "Ti", "B", "B", "B", "B", "B", "B", "B", "B", "B", "B", "B", "B", "Ti", "Ti", "Ti", "Ti", "Ti", "Ti", "B", "B", "B", "B", "B", "B", "B", "B", "B", "B", "B", "B", "Ti", "Ti", "Ti", "Ti", "Ti", "Ti", "B", "B", "B", "B", "B", "B", "B", "B", "B", "B", "B", "B", "Ti", "Ti", "Ti", "Ti", "Ti", "Ti", "B", "B", "B", "B", "B", "B", "B", "B", "B", "B", "B", "B"], "cartesian_positions_angstrom": [[-5.469, -1.702, -14.437], [-2.243, 4.962, -14.437], [-5.466, 1.636, -14.434], [-2.241, 1.636, -14.435], [-8.663, -1.698, -14.383], [-8.663, 1.634, -14.379], [-3.855, -0.031, -13.599], [-3.855, 3.296, -13.583], [-0.658, -0.03, -13.532], [-7.052, -0.035, -13.531], [-7.066, 3.297, -13.516], [-0.643, 3.299, -13.514], [-2.271, -0.032, -12.709], [-5.439, -0.035, -12.708], [-5.464, 3.296, -12.692], [-2.248, 3.299, -12.692], [-8.684, 3.299, -12.656], [-8.642, -0.033, -12.654], [-3.856, 1.653, -11.997], [-3.854, 4.941, -12.017], [-0.694, 1.62, -11.822], [-7.017, 1.619, -11.822], [-7.012, -1.687, -11.832], [-0.698, 4.98, -11.834], [-2.398, 3.314, -10.545], [-5.308, 3.304, -10.545], [-8.675, -0.038, -10.537], [-5.132, -0.05, -10.56], [-2.585, -0.037, -10.554], [-8.657, 3.293, -10.535], [-7.778, -0.009, -8.296], [-9.528, 3.321, -8.287], [-3.837, -0.034, -8.303], [-1.97, 3.323, -8.222], [-5.724, 3.32, -8.222], [-1.898, 1.091, -7.49], [-5.786, 1.085, -7.498], [-7.657, -2.218, -7.46], [-0.031, 4.443, -7.459], [-3.846, 4.442, -7.42], [-7.693, -2.221, -5.104], [-3.846, 4.442, -5.104], [-5.77, 1.11, -5.104], [0.0, 4.442, -5.104], [-1.923, 1.11, -5.104], [-5.77, -1.11, -4.318], [-1.923, 5.552, -4.318], [-3.846, 2.221, -4.318], [-7.693, 2.221, -4.318], [0.0, 2.221, -4.318], [-5.77, -1.11, -1.963], [-1.923, 5.552, -1.963], [-3.846, 2.221, -1.963], [-7.693, 2.221, -1.963], [0.0, 2.221, -1.963], [-3.846, 0.0, -1.178], [0.0, 6.662, -1.178], [-1.923, 3.331, -1.178], [-5.77, 3.331, -1.178], [-7.693, 0.0, -1.178], [-3.846, 0.0, 1.178], [0.0, 6.662, 1.178], [-1.923, 3.331, 1.178], [-5.77, 3.331, 1.178], [-7.693, 0.0, 1.178], [-1.923, 1.11, 1.963], [-7.693, -2.221, 1.963], [0.0, 4.442, 1.963], [-3.846, 4.442, 1.963], [-5.77, 1.11, 1.963], [-1.923, 1.11, 4.318], [-7.693, -2.221, 4.318], [0.0, 4.442, 4.318], [-3.846, 4.442, 4.318], [-5.77, 1.11, 4.318], [0.0, 2.221, 5.104], [-5.77, -1.11, 5.104], [-7.693, 2.221, 5.104], [-1.923, 5.552, 5.104], [-3.846, 2.221, 5.104], [-1.927, 5.547, 7.42], [-5.742, -1.112, 7.459], [-7.731, 2.218, 7.46], [-9.6, -1.09, 7.494], [-3.874, 2.241, 7.495], [-3.803, 0.006, 8.222], [-0.051, 0.008, 8.224], [-7.612, 0.008, 8.292], [-1.927, 3.36, 8.303], [-5.862, 3.342, 8.292], [-0.661, 3.371, 10.558], [-6.75, 3.36, 10.537], [-3.209, 3.358, 10.561], [-6.734, 0.028, 10.539], [-0.479, 0.02, 10.546], [-3.392, 0.009, 10.547], [-8.387, -1.627, 11.826], [-5.091, -1.657, 11.836], [-8.393, 1.678, 11.835], [-5.096, 1.703, 11.824], [-1.933, 1.67, 11.999], [-1.935, 5.044, 12.017], [-6.721, 3.355, 12.658], [-6.763, 0.025, 12.658], [-0.325, 0.026, 12.694], [-3.541, 0.024, 12.694], [-0.351, 3.358, 12.71], [-3.518, 3.355, 12.711], [-5.146, 0.023, 13.517], [-8.34, 3.356, 13.519], [-8.354, 0.026, 13.533], [-5.131, 3.352, 13.535], [-1.935, 0.026, 13.586], [-1.934, 3.353, 13.602], [-6.743, 1.689, 14.386], [-6.743, -1.643, 14.382], [-0.323, 1.686, 14.438], [-0.32, 5.024, 14.44], [-3.546, 5.023, 14.44], [-3.548, 1.686, 14.438], [-8.341, 3.355, 15.282], [-8.342, 0.022, 15.284], [-1.935, 0.024, 15.318], [-1.935, 3.352, 15.325], [-5.144, 0.024, 15.281], [-5.143, 3.354, 15.286], [-0.328, 0.023, 16.157], [-0.329, 3.352, 16.158], [-3.542, 0.023, 16.156], [-3.54, 3.352, 16.159], [-6.743, 0.021, 16.135], [-6.742, 3.352, 16.137], [-1.935, 5.02, 17.02], [-1.934, 1.686, 17.02], [-5.139, -1.644, 17.002], [-5.14, 1.686, 17.003], [-8.345, -1.644, 17.003], [-8.346, 1.69, 17.002], [-0.329, 0.023, 17.892], [-0.33, 3.353, 17.892], [-3.54, 0.021, 17.892], [-3.54, 3.351, 17.892], [-6.743, 0.021, 17.879], [-6.743, 3.352, 17.879], [-1.935, 0.021, 18.749], [-1.935, 3.352, 18.75], [-5.138, 0.022, 18.736], [-5.138, 3.353, 18.737], [-8.348, 0.02, 18.736], [-8.348, 3.351, 18.737], [-3.539, 5.017, 19.626], [-3.538, 1.688, 19.626], [-6.743, -1.646, 19.609], [-6.744, 1.688, 19.608], [-0.331, 1.684, 19.627], [-0.332, 5.018, 19.626], [-1.935, 0.021, 20.492], [-1.935, 3.352, 20.493], [-5.138, 0.021, 20.469], [-5.136, 3.351, 20.472], [-8.349, 0.021, 20.47], [-8.35, 3.35, 20.471], [-3.534, 0.021, 21.342], [-3.533, 3.351, 21.347], [-6.743, 0.022, 21.303], [-6.743, 3.35, 21.31], [-0.336, 3.353, 21.344], [-0.336, 0.02, 21.346]]}}], "notes_on_the_results": {"notes": ["the search could add or remove atoms at the chemical potentials given, as if from a reservoir, and the interface energy includes what that gained; had the two crystals been their only source, with pure elements left over, the same cells would give 3.75 J/m², or less if those elements reacted in turn"]}, "run_times": ["structure search with the learned potential PET-MAD, 5 runs (108 to 264 atoms): 395 to 1,741 s each on 16 vCPUs (AMD EPYC, Intel Xeon).", "r²SCAN relaxation in our DFT code, 4 runs (108 to 264 atoms): 70 to 699 s each on 16 vCPUs (AMD EPYC, Intel Xeon).", "r²SCAN single point in our DFT code (246 atoms): 1,335 s on 16 vCPUs (Intel Xeon).", "r²SCAN single point in our DFT code, 2 runs (108 to 168 atoms): 193 to 212 s each on 16 vCPUs (Intel Xeon).", "r²SCAN single point in our DFT code (264 atoms): 223 s on 60 vCPUs (AMD EPYC)."]}